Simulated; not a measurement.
{"formula": "WTe2", "space_group": "Pmn2_1", "property": "Seebeck coefficient against doping and temperature", "of": {"carriers": "holes"}, "method": {"name": "Boltzmann equation at a constant relaxation time, on HSE06's bands with spin–orbit coupling, as our own script fitted them to its levels and r²SCAN's", "program": "The DFT code and BoltzTraP2 26.3.1", "known_error": "In our tests on five undoped semimetals at 300 K, it had the wrong sign in two, and missed the measured coefficients by 8 to 79 μV/K, while it gave another, Fe₂VAl, a false gap of about 1 eV. Our only test on a doped crystal whose bands overlap by over 0.1 eV in r²SCAN was Cu₃SbSe₄, which is really a semiconductor, and there it missed measured coefficients by up to 370 μV/K."}, "notes": ["BoltzTraP2 interpolated the bands from 438 k-points that symmetry leaves distinct, and misses further points near the edges by about 2 meV.", "Each mass is that of one parabolic band with as many holes and the same conductivity or Seebeck coefficient. Those are of the holes alone, and count the undoped crystal's own among them.", "The values without an axis are for grains of all orientations side by side.", "While one sign of carrier conducts, the coefficient depends on how the relaxation time changes with energy, and not on its length. The second set of values has scattering in proportion to the density of states, which in doped crystals missed measurements by more, nearly always falling short, and sometimes had the wrong sign. Among undoped semimetals it had the measured sign in CoSi, NbP, NbAs and TaAs, but on r²SCAN's bands not in Fe₂VAl.", "Doping only moves the Fermi level in the static crystal's bands, which is crude at 10²¹ per cm³. Phonon drag and polarons are left out, and whether the crystal can be so doped or so heated isn't calculated."], "caution": "Some of these results are doubtful; see the notes after them.", "values": {"net_doping_per_cm3": [1e+18, 1e+19, 1e+20, 1e+21], "seebeck_coefficient_microvolt_per_K": {"300 K": [-5, 2, 42, 61], "600 K": [-29, -23, 29, 102], "900 K": [-40, -36, 1, 116]}, "seebeck_coefficient_with_scattering_by_density_of_states_microvolt_per_K": {"300 K": [-36, -36, -31, 29], "600 K": [-51, -51, -53, 37], "900 K": [-57, -57, -57, 22]}, "seebeck_coefficient_by_axis_microvolt_per_K": {"a": {"300 K": [1, 5, 20, 68], "600 K": [-47, -42, 1, 102], "900 K": [-74, -71, -39, 111]}, "b": {"300 K": [-10, 2, 82, 57], "600 K": [0, 7, 72, 105], "900 K": [11, 15, 55, 124]}, "c": {"300 K": [-29, -23, 40, 48], "600 K": [-27, -22, 24, 79], "900 K": [-21, -19, 9, 92]}}, "conductivity_over_relaxation_time_1e18_per_ohm_m_s": {"300 K": [5.9, 5.9, 7.0, 23], "600 K": [8.8, 8.7, 8.7, 24], "900 K": [13, 13, 13, 26]}, "conductivity_over_relaxation_time_by_axis_1e18_per_ohm_m_s": {"a": {"300 K": [11, 11, 12, 26], "600 K": [15, 15, 14, 30], "900 K": [23, 22, 21, 33]}, "b": {"300 K": [5.2, 5.2, 6.9, 35], "600 K": [9.0, 9.0, 9.7, 37], "900 K": [14, 14, 14, 38]}, "c": {"300 K": [1.7, 1.6, 1.8, 7.0], "600 K": [2.5, 2.5, 2.4, 6.5], "900 K": [3.4, 3.4, 3.3, 6.3]}}, "undoped_seebeck_coefficient_microvolt_per_K": {"300 K": -6, "600 K": -30, "900 K": -40}, "undoped_seebeck_coefficient_with_scattering_by_density_of_states_microvolt_per_K": {"300 K": -36, "600 K": -51, "900 K": -57}, "undoped_seebeck_coefficient_by_axis_microvolt_per_K": {"a": {"300 K": 0, "600 K": -48, "900 K": -75}, "b": {"300 K": -11, "600 K": -1, "900 K": 11}, "c": {"300 K": -30, "600 K": -27, "900 K": -22}}, "undoped_conductivity_over_relaxation_time_1e18_per_ohm_m_s": {"300 K": 5.9, "600 K": 8.8, "900 K": 13}, "undoped_conductivity_over_relaxation_time_by_axis_1e18_per_ohm_m_s": {"a": {"300 K": 11, "600 K": 15, "900 K": 23}, "b": {"300 K": 5.2, "600 K": 9.0, "900 K": 14}, "c": {"300 K": 1.7, "600 K": 2.5, "900 K": 3.4}}, "undoped_carriers_of_each_sign_per_cm3": {"300 K": 3.2e+19, "600 K": 7.1e+19, "900 K": 1.3e+20}, "fermi_level_below_the_valence_band_top_eV": {"300 K": [0.05, 0.06, 0.11, 0.26], "600 K": [0.04, 0.04, 0.08, 0.25], "900 K": [0.02, 0.02, 0.05, 0.24]}, "conductivity_mass_in_electron_masses": {"300 K": [0.35, 0.36, 0.5, 1.2], "600 K": [0.63, 0.64, 0.72, 1.2], "900 K": [0.87, 0.87, 0.91, 1.1]}, "seebeck_mass_in_electron_masses": {"300 K": [0.56, 0.58, 0.63, 2.1], "600 K": [0.88, 0.89, 0.99, 1.9], "900 K": [1.3, 1.3, 1.3, 1.8]}, "highest_power_factor_over_relaxation_time_1e10_W_per_m_K2_s": {"300 K": 8.4, "600 K": 25, "900 K": 35}, "doping_at_that_power_factor_per_cm3": {"300 K": 1e+21, "600 K": 1e+21, "900 K": 1e+21}, "seebeck_coefficient_at_that_power_factor_microvolt_per_K": {"300 K": 61, "600 K": 102, "900 K": 116}, "overlap_of_these_bands_eV": 0.11}, "structure": {"cell": {"a": 3.5, "b": 6.278, "c": 14.379}, "sites": [["W", "2a", 0, 0.0565, 0], ["W", "2a", 0, 0.5882, 0.4852], ["Te", "2a", 0, 0.1921, 0.3914], ["Te", "2a", 0, 0.3144, 0.8481], ["Te", "2a", 0, 0.6603, 0.0938], ["Te", "2a", 0, 0.8453, 0.6372]], "relaxed_in": "r²SCAN+rVV10", "starting_structure": "a calculated one from the Materials Project"}, "ground_state": {"method": "r²SCAN+rVV10", "program": "dft", "energy_above_hull_meV_per_atom": 0, "magnetic_order": "none"}, "notes_on_the_results": {"notes": ["The bands are r²SCAN's, corrected by a fit to HSE06's own levels at 62 k-points. Near the edges the fit misses a point that is left out of it by about 18 meV, on average.", "The bands have an overlap of 0.11 eV, against an overlap of 0.12 eV in r²SCAN with spin–orbit coupling. A narrow gap or an overlap can change much with the method, and these results with it. HSE06 was made self-consistent on a thin k-mesh, which can widen a narrow gap by about 0.05 eV.", "Within 0.3 eV of their top, the valence bands have maxima at a point near k = (0.11, 0, 0) (2 valleys), at Γ (one valley, 0.16 eV lower) and at a point near k = (0.08, 0.02, 0.33) (4 valleys, 0.28 eV lower). Here k is in the reciprocal axes of the conventional cell. Near the valence band's top the fit misses one of HSE06's own levels by 48 meV, so a valley there may be only the fit's, and the holes' masses and coefficients may be well off. Valleys with a barrier of under 15 meV between them count as one.", "If the real crystal has a gap, even HSE06 may leave it too narrow or closed, since the structure was relaxed without one, which can move the bonds that set it.", "The undoped crystal's own electrons and holes change the coefficient by 10 μV/K or more up to 10²⁰ per cm³ at 300 K, up to 10²⁰ at 600 K and up to 10²¹ at 900 K, and the second set's often at heavier doping and lower temperature too. Those values, of which some even have their sign reversed, hang on the overlap, and on giving electrons and holes the same relaxation time.", "The undoped values hang on the overlap, and the coefficient above all on the assumption that electrons and holes have the same relaxation time.", "The highest power factor is sought among the dopings of 10¹⁷ to 10²¹ per cm³ that give the coefficient the carriers' own sign, and leave the Fermi level within 0.5 eV of the overlap. At 300, 600 and 900 K it is still rising at one of those limits. At 300 K its coefficient is under 100 μV/K in size, so the carriers' own conduction of heat would leave a poor thermoelectric.", "The remaining notes are on the crystal's structure and ground state.", "The ground state's bands, in r²SCAN+rVV10, touch or overlap only slightly, and that functional can close a real gap."]}, "run_times": {"this_property": ["r²SCAN single point (12 atoms, 30 k-points): 22 s on 4 vCPUs (AMD EPYC).", "r²SCAN single point (12 atoms, 294 k-points): 40 s on 16 vCPUs (AMD EPYC).", "r²SCAN single point with band energies, 2 runs (12 atoms, 144 k-points): 45 s (bands at 158 k-points) and 66 s (bands at 436 k-points) on 16 vCPUs (AMD EPYC).", "r²SCAN single point with band energies, 2 runs (12 atoms, 144 k-points): 85 s (bands at 14 k-points) and 92 s (bands at 20 k-points) on 4 vCPUs.", "r²SCAN+SOC single point with band energies, 13 runs (12 atoms, 160 k-points): from 72 s (bands at 8 k-points) to 5.9 min (bands at 49 k-points) on 16 vCPUs, summing to 38 min.", "Gaussian-process model of a hybrid's correction to the bands, 5 runs: 4 to 5 s each on 4 vCPUs (Intel Xeon), summing to 22 s.", "HSE06+SOC single point with band energies, 8 runs (12 atoms, 18 k-points, light settings): from 3.4 min to 8.8 min (both of those: bands at 6 k-points) on 32 vCPUs, summing to 49 min.", "BoltzTraP2, band interpolation and Boltzmann transport (12 atoms, 24 bands, 438 irreducible k-points): 13 s on 4 vCPUs (Intel Xeon).", "BoltzTraP2, band interpolation and search for valleys (12 atoms, 24 bands, 438 irreducible k-points): 10 s on 4 vCPUs (Intel Xeon).", "Together these used 37 vCPU-hours."]}}